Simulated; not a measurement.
{"formula": "Sr3Ce(CO3)3(PO4)", "space_group": "R3m", "property": "magnetic ordering temperature, exchange couplings and magnons", "method": {"name": "r²SCAN+U (U = 1 eV on Ce) fit to collinear orders' energies, with a classical Monte Carlo", "program": "The DFT code and UppASD 6.0.2", "known_error": "Our tests had too few crystals with such spins to give its error."}, "notes": ["These values belong to the calculated collinear order, which may well not be the real one, and another order would have others.", "The couplings are from the energies of collinear orders, with the relaxed crystal held. 6 runs were made, in cells of up to 42 atoms. The k-meshes have 20 to 27 points.", "The remaining notes are on the crystal's structure and ground state.", "In our tests on UO₂, CeO₂ and CeF₃, the gap in r²SCAN+U was about 1 to 3 eV too narrow (against the measured gaps in Chen and Kaltsoyannis, J. Phys. Chem. C 126, 11426, 2022; Lukens et al., Chemical Science, 2023; and Itoh et al., Journal of Luminescence, 2009).", "r²SCAN+U can choose the wrong magnetic order, or give one to a crystal that really has none."], "caution": "The crystal's structure or ground state is in some doubt; see the notes after the results.", "structure": {"cell": {"a": 10.078, "c": 9.242}, "sites": [["Sr", "9b", 0.1493, 0.8507, 0], ["Ce", "3a", 0, 0, 0.6248], ["C", "9b", 0.167, 0.833, 0.5248], ["P", "3a", 0, 0, 0.201], ["O", "3a", 0, 0, 0.366], ["O", "9b", 0.2389, 0.7611, 0.4969], ["O", "9b", 0.2506, 0.7494, 0.8092], ["O", "18c", 0.0208, 0.2617, 0.5438]], "relaxed_in": "r²SCAN+U (U = 1 eV on Ce)", "starting_structure": "a calculated one from the Materials Project"}, "values": {"curie_temperature_K": null}, "ground_state": {"method": "r²SCAN+U", "program": "dft", "energy_above_hull_meV_per_atom": 5, "magnetic_order": "ferromagnetic", "kind_of_order_is_decided_in_this_method": false}, "notes_on_the_results": {"notes": ["Because of the f moments of Ce, none of the figures below is given as a value.", "They are fitted to E = −Σ J e·e over pairs of unit vectors, so a positive J favours parallel spins. There are 3 couplings, out to 9.2 Å, which take in those of longer bonds. They have as many terms as there are energies, so nothing tests the fit. The spins are Ce 1.0 μB, by the orders' net moments. Spin–orbit coupling is left out, and the functional describes the f moments of Ce badly, so what follows may be far from the truth.", "No coupling reaches 0.01 meV, so its spins are as good as free, and there are no values.", "The remaining notes are on the crystal's structure and ground state.", "The magnetic order is undecided, since the lowest states are too close to rank with confidence."]}, "run_times": {"this_property": ["r²SCAN+U single point, 6 runs (42 atoms, spin-polarised): from 20 s (3×3×3 k-mesh) to 61 s (24 k-points) on 16 vCPUs, summing to 4.2 min."]}}